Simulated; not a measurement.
{"formula": "Rb4MgBr6", "space_group": "R-3c", "property": "effective masses", "method": {"name": "r²SCAN+rVV10 without spin–orbit coupling or phonons, as the bare bands' conductivity masses, averaged over each edge's carriers at 300 K", "program": "The DFT code and BoltzTraP2 26.3.1", "known_error": "We have no test on bands as narrow as its holes', whose masses depend strongly on the functional, and whose real carriers often hop as small polarons, while in our tests the electrons' masses of 12 semiconductors were 8% off HSE06's."}, "notes": ["A carrier's mass is the harmonic mean over directions.", "The distance to the next band is the least at one k-point, among the states within 0.1 eV of the edge.", "Coordinates of k are in the reciprocal axes of the conventional cell.", "The remaining notes are on the crystal's structure and ground state.", "The gap of a halide in r²SCAN+rVV10 is typically 25 to 35% too narrow, by our tests."], "caution": "Some of these results are doubtful; see the notes after them.", "values": {"electron_mass_mₑ": 0.37, "electron_masses_by_direction_mₑ": {"in the ab plane": 0.38, "along c": 0.36}, "electron_density_of_states_mass_mₑ": 0.36, "effective_density_of_conduction_states_at_300_K_per_cm3": 5.5e+18, "conduction_bottom_at": "Γ", "distance_to_the_next_conduction_band_eV": 1.23, "hole_mass_mₑ": 19, "hole_masses_by_direction_mₑ": {"in the ab plane": 16, "along c": 34}, "hole_density_of_states_mass_mₑ": 20, "effective_density_of_valence_states_at_300_K_per_cm3": 2.2e+21, "valence_top_at": "zone-boundary point k = (0, 0.5, 1)", "distance_to_the_next_valence_band_eV": 0.0}, "structure": {"cell": {"a": 12.833, "c": 16.159}, "sites": [["Rb", "6a", 0, 0, 0.25], ["Rb", "18e", 0.3724, 0, 0.25], ["Mg", "6b", 0, 0, 0], ["Br", "36f", 0.0273, 0.1852, 0.4031]], "relaxed_in": "r²SCAN+rVV10", "starting_structure": "a calculated one from the Alexandria database"}, "ground_state": {"method": "r²SCAN+rVV10", "program": "dft", "energy_above_hull_meV_per_atom": 0, "magnetic_order": "none"}, "notes_on_the_results": {"notes": ["HSE06 puts the valence top at Γ, so the holes' masses may differ from these.", "With spin–orbit coupling the valence top is at Γ, so the holes' masses may differ from these."]}, "run_times": {"this_property": ["r²SCAN+rVV10 single point with band energies, 6 runs (22 atoms, 3×3×3 k-mesh): from 7 s (bands at 14 k-points) to 89 s (bands at 320 k-points) on 16 vCPUs (Intel Xeon), summing to 4.6 min.", "BoltzTraP2, band interpolation and Boltzmann transport (22 atoms, 14 bands, 217 irreducible k-points): 8 s on 4 vCPUs (AMD EPYC).", "Together these used 74 vCPU-minutes."]}}